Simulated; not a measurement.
{"formula": "Bi4CoFe3O8(AsO4)4", "space_group": "P-1", "property": "relaxed structure and formation energy", "method": {"name": "r²SCAN+U (U = 2.3 eV on Co and 2.5 eV on Fe)", "program": "dft", "known_error": "On oxides and halides with a U in our tests, it missed measured formation enthalpies by 0.03 eV per atom and volumes by 1% on average. Its competing phases and elements may have used any of our builds. Put on one zero, their energies agreed within 0.13 meV per atom in nine of ten, but about one magnetic run in fifty ended in another state."}, "notes": ["A learned potential took the relaxation's first steps, and DFT finished it. No distortion of lower symmetry was looked for, except any that an order of spins or orbitals brings, so the crystal may be unstable against one.", "The values with spin–orbit coupling rest on a further run, with no atom moved and the spins started along c. All the others leave it out. In our tests on four compounds of Pb, formation energies lay 0.12 eV per atom below measured enthalpies on average without the coupling, and 0.03 below with it.", "The hull is built from a list of measured and predicted phases of these elements, in the same method. Most of those were relaxed by a learned potential and then loosely by DFT, which in a few left the potential's cell as it was.", "The energies of the metals with a U, and of O₂, F₂ and Cl₂, each have a shift that is fitted to measured formation enthalpies.", "The states at the Fermi level are averaged over about 0.1 eV.", "A label such as Bi1 counts that element's sites, in the structure's order.", "r²SCAN+U can choose the wrong magnetic order, or give one to a crystal that really has none."], "caution": "Some of these results are doubtful; see the notes after them.", "structure": {"cell": {"a": 7.508, "b": 7.825, "c": 8.941, "alpha": 107.85, "beta": 94.51, "gamma": 108.81}, "sites": [["Bi", "2i", 0.1823, 0.0023, 0.3817], ["Bi", "2i", 0.3245, 0.4921, 0.6215], ["Co", "1a", 0, 0, 0], ["Fe", "1e", 0.5, 0.5, 0], ["Fe", "2i", 0.2409, 0.7415, 0.987], ["As", "2i", 0.1954, 0.5054, 0.2378], ["As", "2i", 0.3098, 0.013, 0.7765], ["O", "2i", 0.0303, 0.3, 0.1061], ["O", "2i", 0.0883, 0.2056, 0.5505], ["O", "2i", 0.0929, 0.0269, 0.805], ["O", "2i", 0.1639, 0.5459, 0.4269], ["O", "2i", 0.1724, 0.6854, 0.181], ["O", "2i", 0.2155, -0.0016, 0.0845], ["O", "2i", 0.2686, 0.497, 0.8718], ["O", "2i", 0.3241, 0.8082, 0.7966], ["O", "2i", 0.3641, 1.0169, 0.6009], ["O", "2i", 0.4113, 0.4933, 0.2048], ["O", "2i", 0.4182, 0.3115, 0.4356], ["O", "2i", 0.4755, 0.2075, 0.9233]], "relaxed_in": "r²SCAN+U (U = 2.3 eV on Co and 2.5 eV on Fe)", "before_relaxation": {"source": "a calculated one from the Alexandria database", "space_group": "P-1", "cell": {"a": 7.697, "b": 7.929, "c": 9.043, "alpha": 108.3, "beta": 94.39, "gamma": 109.24}, "sites": [["Bi", "2i", 0.1704, 0.0025, 0.3772], ["Bi", "2i", 0.3266, 0.4972, 0.6249], ["Co", "1a", 0, 0, 0], ["Fe", "1e", 0.5, 0.5, 0], ["Fe", "2i", 0.2453, 0.7414, 0.9911], ["As", "2i", 0.1963, 0.5073, 0.2378], ["As", "2i", 0.3063, 0.0083, 0.7719], ["O", "2i", 0.0273, 0.3079, 0.0956], ["O", "2i", 0.0812, 0.1985, 0.5568], ["O", "2i", 0.0899, 0.019, 0.805], ["O", "2i", 0.1568, 0.5335, 0.4239], ["O", "2i", 0.1874, 0.7048, 0.1965], ["O", "2i", 0.2116, 0.0025, 0.0961], ["O", "2i", 0.2681, 0.4972, 0.8799], ["O", "2i", 0.3255, 0.8106, 0.8036], ["O", "2i", 0.3502, 0.9999, 0.5896], ["O", "2i", 0.4081, 0.4889, 0.2019], ["O", "2i", 0.4091, 0.3004, 0.4359], ["O", "2i", 0.4727, 0.2076, 0.9182]]}}, "values": {"formation_energy_eV_per_atom": -1.326, "energy_above_hull_meV_per_atom": 133, "band_gap_eV": 0.0, "states_at_fermi_level_per_eV_per_atom": 0.13, "unenhanced_sommerfeld_coefficient_mJ_per_K2_per_mol_of_atoms": 0.3, "density_g_per_cm3": 6.25, "volume_Å3_per_atom": 12.89, "magnetic_order": "antiferromagnetic", "kind_of_order_is_decided_in_this_method": false, "net_moment_μB_per_formula_unit": 0.0, "formation_energy_with_spin_orbit_eV_per_atom": -1.27, "band_gap_with_spin_orbit_eV": 0.0, "states_at_fermi_level_with_spin_orbit_per_eV_per_atom": 0.13, "dimensions_of_bonding": 3, "is_polar": false, "nearest_neighbours_Å": {"As–O": 1.66, "Co–O": 1.74, "Fe–O": 1.96, "Bi–O": 2.15}, "neighbours": {"Bi1": "7 O at 2.17 to 2.68 Å", "Bi2": "7 O at 2.15 to 2.49 Å", "Co": "6 O (2 at 1.74, 2 at 1.97 and 2 at 2.17 Å, the nearest two 180° apart) [CoO₆ octahedron, uneven bonds, angles 77 to 103°]", "Fe1": "6 O (2 at 1.99, 2 at 2.01 and 2 at 2.12 Å) [FeO₆ octahedron, angles 76 to 104°]", "Fe2": "6 O at 1.96 to 2.08 Å [FeO₆ octahedron, angles 75 to 104°]", "As1 and As2": "4 O at 1.66 to 1.70 Å [AsO₄ tetrahedron, angles 106 to 116°]", "O1": "1 As at 1.68 Å, 1 Fe at 2.02 Å and 1 Co at 2.17 Å", "O2 and O11": "3 Bi at 2.15 to 2.41 Å", "O3": "1 As at 1.70 Å, 1 Co at 1.97 Å (As–O–Co 120°) and 1 Bi at 2.45 Å", "O4 and O9": "1 As at 1.66 to 1.67 Å and 1 Bi at 2.25 to 2.26 Å (As–O–Bi 127 to 130°)", "O5, O8 and O10": "1 As at 1.69 to 1.70 Å, 1 Fe at 1.98 to 2.01 Å (As–O–Fe 118 to 127°) and 1 Bi at 2.37 to 2.55 Å", "O6": "1 Co at 1.74 Å, 1 Fe at 2.01 Å (Co–O–Fe 112°) and 1 Bi at 2.68 Å", "O7": "2 Fe at 1.96 and 1.99 Å (105° apart) and 1 Bi at 2.30 Å", "O12": "1 As at 1.70 Å and 2 Fe at 2.08 and 2.12 Å"}, "shortest_distances_of_other_pairs_Å": {"Co–Fe": 3.1, "Fe–Fe": 3.14, "Bi–Fe": 3.48, "Bi–Bi": 3.52, "Bi–Co": 3.57}, "lowest_mixture_of_other_formulas": [{"formula": "BiAsO4", "space_group": "I4_1/a", "share_of_atoms": 0.667, "formation_energy_eV_per_atom": -1.529, "structure_is_from": "the Materials Project"}, {"formula": "Fe2O3", "space_group": "R-3c", "share_of_atoms": 0.208, "formation_energy_eV_per_atom": -1.703, "structure_is_from": "the Materials Project"}, {"formula": "Co3O4", "space_group": "Fd-3m", "share_of_atoms": 0.065, "formation_energy_eV_per_atom": -1.309, "structure_is_from": "the Materials Project"}, {"formula": "O2", "share_of_atoms": 0.06}], "energy_above_that_mixture_meV_per_atom": 133}, "notes_on_the_results": {"notes": ["Through its 7 O, Bi1 shares edges with 2 Bi, 1 Co and 1 Fe, and corners with 2 Bi and 3 As. Through its 7 O, Bi2 shares edges with 2 Bi and 2 Fe, and corners with 2 Bi and 3 As. Through its 6 O, Co shares edges with 2 Bi and 2 Fe, and corners with 4 As. Through its 6 O, Fe1 shares edges with 2 Bi and 2 Fe, and corners with 4 As. Through its 6 O, Fe2 shares edges with 2 Bi, 1 Co and 1 Fe, and corners with 4 As. Through its 4 O, each As shares corners with 3 Bi, 1 Co and 3 Fe.", "The formation energy is relative to rhombohedral Bi, Co's fitted energy, Fe's fitted energy, black As (not its usual form) and O₂'s fitted energy.", "No other structure of this formula was found to lie lower.", "The magnetic order is undecided, since the lowest states are too close to rank with confidence.", "Against the structure on which the magnetic orders were first compared, the lowest one's relaxation shifts atoms by up to 0.13 Å.", "Occupations of the d shells' natural orbitals, out of 1 for each spin, with U = 2.3 eV on Co and 2.5 eV on Fe: Co, majority 1.00, 0.99 × 3, 0.62 and minority 1.00, 0.44, 0.43, 0.40, 0.15; Fe1, majority 1.00 × 2, 0.99 × 2, 0.98 and minority 0.28, 0.20, 0.13, 0.09, 0.08; Fe2, majority 1.00 × 2, 0.99 × 2, 0.98 and minority 0.28, 0.22, 0.11, 0.09, 0.08.", "The electrons with a U may settle in several states, and this is the lowest that a search found in this cell.", "The crystal comes out as a metal with its U, which suits insulators: a U favours moments, and an order of charges or orbitals that would open a gap can be missed."]}, "run_times": {"relaxation_and_ground_state": ["The learned potential PET-OMat, first guess at the structure, which DFT may not use (36 atoms): 18 s on 4 vCPUs (AMD EPYC).", "r²SCAN+U single point, 37 runs: from 21 s (36 atoms, 3×3×3 k-mesh, spin-polarised) to 5.7 min (72 atoms, 144 k-points, spin-polarised) on 16 vCPUs (AMD EPYC), summing to 50 min.", "r²SCAN+U search for the lowest filling of the orbitals (36 atoms, 8 k-points, spin-polarised, light settings): 4.5 min on 4 vCPUs (AMD EPYC).", "r²SCAN+U search for the lowest filling of the orbitals (72 atoms, 4 k-points, spin-polarised, light settings): 58 s on 16 vCPUs (AMD EPYC).", "r²SCAN+U relaxation, 4 runs (spin-polarised): from 2.7 min (36 atoms, 96 k-points, 7 steps) to 6.3 min (36 atoms, 96 k-points, 20 steps) on 16 vCPUs (AMD EPYC), summing to 18 min.", "r²SCAN+U single point with band energies (72 atoms, 144 k-points, bands at 169 k-points, spin-polarised): 11 min on 16 vCPUs (AMD EPYC).", "r²SCAN+U single point with density of states (72 atoms, 24 k-points, 192-point k-mesh for the density of states, spin-polarised): 3.1 min on 16 vCPUs (AMD EPYC).", "r²SCAN+U+SOC single point with density of states (72 atoms, 24 k-points, 192-point k-mesh for the density of states): 2.1 h on 32 vCPUs (AMD EPYC).", "Together these used 89 vCPU-hours."]}}